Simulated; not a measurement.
{"what": "Modifying a surface, as before an etch: added Cl, on TiN(111), with a full layer of O in the places of the next N", "coverage": "9 Cl atoms in the cell, which is 9.7 per nm², or 3/4 for each (1×1) cell of the unreconstructed face", "series": "The coverage changes, through 3, 6, 9, 12 and 18 in the cell.", "method": "Plane-wave PAW DFT in our DFT code, with a smooth cutoff centred on 570 eV, a shifted 3×3 mesh, a dipole correction, and Gaussian smearing of 0.2 eV, extrapolated to zero. Slabs and gases were relaxed in r²SCAN+rVV10. RPBE and rev-vdW-DF2 are single points on the r²SCAN+rVV10 structures and lattice, and of those only rev-vdW-DF2 has dispersion. The cell keeps the untreated lattice, so a modified layer can be strained. Energies have no zero-point, thermal or spin–orbit terms, and none is a barrier. Each slab's energy had a search for lower electronic states, spin-polarised ones included. Each gas is the lowest of a few shapes, in each functional's own lowest spin, which needn't be the measured ground state.", "starting_surface": "Ti₄₈N₃₆O₂₄, over 92.7 Å². The slab was cut from the bulk crystal, with 7 atomic layers, of which 4 are Ti. The lowest 3 are held at the bulk's places. A held layer of O covers its back. The full, ordered layer is an idealised ending.", "search": "Basin hopping with short anneals, on the learned potentials PET-MAD-XS and PET-MAD-S (1.6), which have no spin, tried 10,216 structures, with the added atoms on the surface, in its bonds and beneath it. From the lowest, 200 more were tried on another learned potential. The lowest structures at a lower coverage (repeated at other sites) and with other added elements were also tried here, first on a learned potential. The surface's own atoms could move, but none was added or lost. A structure didn't count if a molecule had come off, if two like added atoms had bonded, if one lay among the held atoms, or if it stood over 6 Å above the starting top. DFT calculated 20 of them and relaxed 1, with PET-MAD-S choosing the optimiser's steps. DFT ranked them without spin, apart from the few that had a search for lower states, and then tried 19 of the others again with spin. The lowest in this cell needn't be the real surface's form, nor one that it can reach.", "known_errors": "This surface's values haven't been checked against measurements. On elemental metals, r²SCAN+rVV10 overbound 14 measured adatoms by a mean 12% of their bonds (0.41 eV), and RPBE erred by 5%. Against nine measured enthalpies of reactions among main-group gases, the bare electronic energies were off by a mean 2% (0.16 eV) in r²SCAN+rVV10, 8% in RPBE, 5% in rev-vdW-DF2 and 2% in HSE06. Against four of tungsten's fluorides, which also lack spin–orbit coupling, r²SCAN+rVV10 overbound by a mean 7% (0.9 eV). Removal energies haven't been checked against measurements, and aren't etch rates. They can jump by several eV between coverages, with how well the hole heals. Of about 1,600 whose remaining atoms another calculation also reached, a fifth were over 10% lower with the rest in its lowest known form. RPBE's removal energies can be far below the others'. In one test each on Si, TiN and HfO₂, relaxing the slabs in RPBE at its own volume raised them by 1, 5 and 19% (up to 0.65 eV), which closed under a fifth of that difference. A second search, twice as hard and from another seed, ended over 0.05 eV a cell above or below the first in 3 of 78 plain overlayers, and in 33 of 76 rebuilt layers. Those 33 differed by a median 3% of the mean reaction energy (0.04 eV), and four by over 10%. On the same structures and one k-point, VASP differed from our DFT code by a mean 0.7% in both 173 reaction energies (0.01 eV) and 100 removal energies (0.03 eV). Lower structures can still have been missed. A rebuilt layer's shift of levels depends on the structure that its search ended in, which all the methods share. In 76 such layers a second search moved it by a mean 22% (0.24 eV) in r²SCAN+rVV10, and by up to 2 eV, with a change of sign. It moved 78 plain overlayers' shifts by a mean 4%, and seven of those by 0.05 to 0.5 eV.", "lowest_structure_in_r²SCAN+rVV10": "Back bonds broken in the cell: 24. Added atoms that lie beneath a neighbour: 6. Atoms other than H, N, O, S and halogens that lie over 1.2 Å from the starting places that they best match: 6 Ti (up to 3.8 Å; 6 lifted by over 1.5 Å, and at most 2.8).", "reaction_energies_eV (negative is downhill)": [{"reaction": "1/2 Cl₂(g) → Cl(surface)", "mean_from_the_starting_surface": {"r²SCAN+rVV10": -1.57, "RPBE": -1.13, "rev-vdW-DF2": -1.32}, "methods_on_its_sign": "they agree", "mean_from_6_to_9_in_the_cell": {"r²SCAN+rVV10": -1.3, "RPBE": -0.61, "rev-vdW-DF2": -1.0}}, {"reaction": "Cl(g) → Cl(surface)", "mean_from_the_starting_surface": {"r²SCAN+rVV10": -2.88, "RPBE": -2.42, "rev-vdW-DF2": -2.73}, "methods_on_its_sign": "they agree"}, {"reaction": "HCl(g) → Cl(surface) + 1/2 H₂(g)", "mean_from_the_starting_surface": {"r²SCAN+rVV10": -0.61, "RPBE": -0.22, "rev-vdW-DF2": -0.46}, "methods_on_its_sign": "they agree"}], "taking_off_an_atom": {"about": "The energy to take one atom of the surface into the gas, alone or with ligands from within 5 Å. PET-MAD-S ranked up to 12 unlike atoms that have enough within that reach, mostly with only their own and the nearest others, and DFT relaxed what the easiest of those left behind. That had no further search, so each value is an upper bound on its reaction's energy in this cell. A lone atom was taken from a modified site. Bonds and moves are net changes, since a like atom can drop into the hole. Only these products were tried.", "from_this_surface": [{"leaves_as": "Ti(g)", "its_unpaired_electrons_in_r²SCAN+rVV10": 4, "energy_eV": {"r²SCAN+rVV10": 12.97, "RPBE": 11.78, "rev-vdW-DF2": 13.21}, "methods_on_the_sign": "they agree", "bonds_cut": {"Ti–O": 3, "Ti–Cl": 3}, "atoms_tried": 2, "largest_move_of_the_rest_Å": 0.45, "with_the_rest_in_its_lowest_known_form": {"about": "Another calculation reached a lower structure of the remaining atoms, by taking TiCl₃ off the surface with added Cl (12 in the cell). Getting there from this one may take several hops, which weren't calculated.", "energy_eV": {"r²SCAN+rVV10": 10.93, "RPBE": 8.81, "rev-vdW-DF2": 11.14}}}, {"leaves_as": "TiCl₄(g)", "its_unpaired_electrons_in_r²SCAN+rVV10": 0, "energy_eV": {"r²SCAN+rVV10": 6.51, "RPBE": 1.82, "rev-vdW-DF2": 5.6}, "methods_on_the_sign": "they agree", "bonds_cut": {"Ti–O": 3, "Ti–Cl": 8}, "net_bonds_gained_by_the_rest": {"Ti–Cl": -1}, "its_ligands": "It had 3 of its 4 ligands, and took 1 from other atoms.", "atoms_tried": 2, "largest_move_of_the_rest_Å": 1.46}], "from_the_starting_surface": [{"leaves_as": "Ti(g)", "its_unpaired_electrons_in_r²SCAN+rVV10": 4, "energy_eV": {"r²SCAN+rVV10": 8.48, "RPBE": 7.78, "rev-vdW-DF2": 9.11}, "methods_on_the_sign": "they agree", "bonds_cut": {"Ti–N": 3, "Ti–O": 3}, "atoms_tried": 1, "largest_move_of_the_rest_Å": 0.24}]}, "the_modified_layer": {"about": "All in r²SCAN+rVV10, as means over each group. For the surface's own atoms, two numbers are the values before and after the modification. Bonds are judged by distance. A back bond joins two of the starting surface's atoms, other than H and terminal groups, and counts as broken once it's 25% longer or another atom has gone into it. ICOHP (more negative for a stronger covalent bond, and not a bond energy) and the bond order ICOBI come from our DFT code's own, still provisional projection, and compare only between bonds of the same elements. Bader's charges are left out where their basins are in doubt. Löwdin's depend on the projection, and show only trends.", "added_atoms": [{"atoms": "6 Cl, bonded to 3 Ti, with at least one of those over 0.6 Å above it", "height_over_those_Å": -0.14, "Bader_charge_e": -0.67, "Löwdin_charge_e": -0.36, "Cl–Ti": {"length_Å": 2.59, "range_Å": [2.56, 2.62], "ICOHP_eV": -1.88, "ICOBI": 0.29}}, {"atoms": "3 Cl, bonded to 2 Ti", "height_over_those_Å": 1.72, "Bader_charge_e": -0.61, "Löwdin_charge_e": -0.33, "Cl–Ti": {"length_Å": 2.463, "range_Å": [2.41, 2.51], "ICOHP_eV": -2.72, "ICOBI": 0.47}}], "lowest_and_highest_added_atom_over_the_starting_top_Å": [0.7, 3.52], "mean_distance_to_the_nearest_like_added_atom_Å": {"Cl": 3.03}, "the_surface's_atoms": [{"atoms": "6 Ti, bonded to 1 Cl of the added atoms", "rise_Å": -0.17, "Bader_charge_e": [2.09, 2.09], "change_of_Löwdin_charge_e": -0.02, "back_bonds_an_atom": {"before": 6.0, "kept": 5.0, "broken": 1.0}, "kept_back_bonds": {"to": "N, O", "length_Å": [2.058, 2.013], "ICOHP_eV": [-3.48, -4.0], "ICOBI": [0.509, 0.623]}}, {"atoms": "6 lifted Ti, bonded to 3 Cl of the added atoms", "rise_Å": 2.73, "Bader_charge_e": [2.09, 2.25], "change_of_Löwdin_charge_e": 0.13, "back_bonds_an_atom": {"before": 6.0, "kept": 3.0, "broken": 3.0}, "kept_back_bonds": {"to": "O", "length_Å": [1.957, 1.834], "ICOHP_eV": [-4.21, -5.73], "ICOBI": [0.599, 0.928]}}], "broken_back_bonds_in_the_cell": 24}, "levels_eV": {"work_function_before_and_after": {"r²SCAN+rVV10": [5.63, 5.89], "RPBE": [5.37, 5.71], "rev-vdW-DF2": [5.81, 6.04]}, "its_change": {"r²SCAN+rVV10": 0.26, "RPBE": 0.34, "rev-vdW-DF2": 0.24}}, "other_structures": {"others_that_r²SCAN+rVV10_relaxed_to_within_0.01_to_0.2_eV_a_cell": 0}, "structure": {"about": "Relaxed in r²SCAN+rVV10, in Cartesian Å, and without its 60 deepest atoms.", "cell": [[10.347, 0.0, 0.0], [-5.174, 8.961, 0.0], [0.0, 0.0, 29.0]], "added": ["Cl 6.47 5.23 14.75", "Cl 1.30 8.22 14.75", "Cl 1.30 2.24 14.75", "Cl 5.16 0.03 11.93", "Cl 5.16 6.00 11.93", "Cl -0.01 3.01 11.93", "Cl 2.62 7.47 11.93", "Cl 2.62 1.50 11.93", "Cl -2.56 4.48 11.93"], "others": ["O 3.90 3.76 13.64", "O 6.48 2.27 13.64", "O -3.87 8.25 13.64", "O 1.31 5.26 13.64", "O 9.08 0.77 13.64", "O -1.27 6.75 13.64", "Ti 7.35 0.78 13.10", "Ti -3.00 6.76 13.10", "Ti 2.18 3.77 13.10", "Ti 0.41 0.71 12.96", "Ti 0.41 6.69 12.96", "Ti 5.58 3.70 12.96", "O -2.66 7.34 11.33", "O 2.51 4.35 11.33", "O 7.69 1.37 11.33", "O 0.00 5.97 11.29", "O 5.17 2.99 11.29", "O 5.17 8.96 11.29", "Ti 8.72 0.17 10.13", "Ti -4.21 7.64 10.13", "Ti -1.63 6.15 10.13", "Ti 0.96 4.65 10.13", "Ti 3.55 3.16 10.13", "Ti 6.14 1.66 10.13", "N -0.81 4.58 9.05", "N 4.37 1.59 9.05", "N 4.37 7.56 9.05", "N 1.78 3.08 9.03", "N 6.95 0.09 9.03", "N -3.40 6.07 9.03", "N -3.47 8.91 8.91", "N -0.89 7.42 8.91", "N 1.70 5.92 8.91", "N 4.28 4.43 8.91", "N 9.45 1.45 8.91", "N 6.87 2.94 8.91", "Ti 0.00 2.98 7.95", "Ti 7.76 4.47 7.95", "Ti 0.00 8.95 7.95", "Ti 5.17 5.97 7.95", "Ti 2.58 7.46 7.95", "Ti 2.58 1.49 7.95", "Ti -2.56 7.51 7.75", "Ti 2.61 4.52 7.75", "Ti 7.78 1.53 7.75", "Ti 0.02 0.04 7.75", "Ti 0.02 6.01 7.75", "Ti 5.20 3.03 7.75"]}, "run_times": ["r²SCAN+rVV10 relaxation of the starting surface in our DFT code, with other functionals' single points (108 atoms): 2,402 s on 16 vCPUs (AMD EPYC).", "r²SCAN+rVV10 relaxations of a gas in our DFT code, with other functionals' single points, 6 runs (1 to 5 atoms): 29 to 350 s each on 8 vCPUs (AMD EPYC).", "relaxations with the treatment undone, on the learned potential PET-MAD-S (1.6): 40 s on 32 vCPUs (Intel Xeon).", "r²SCAN+rVV10 relaxations of the surfaces that products leave behind, in our DFT code, with other functionals' single points, 2 runs (107 to 116 atoms): 1,556 to 5,264 s each on 32 vCPUs (AMD EPYC 9755, Intel Xeon).", "basin hopping on the learned potentials PET-MAD-XS and PET-MAD-S (1.6), 2 runs (117 atoms): 1,924 to 2,559 s each on 16 vCPUs (AMD EPYC).", "random changes to structures, with no calculation: 8 s on 4 vCPUs (AMD EPYC).", "relaxations with a learned potential, and not DFT, 4 runs (117 atoms): 1 to 36 s each on one shared H100.", "r²SCAN+rVV10 relaxations of a coverage's candidates in our DFT code, with other functionals' single points, 2 runs (117 atoms): 2,784 to 3,826 s each on 32 vCPUs (AMD EPYC, AMD EPYC 9755)."]}